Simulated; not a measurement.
{"formula": "Sr2PrSbO6", "space_group": "P2_1/c", "property": "electric field gradients and quadrupole couplings", "method": {"name": "r²SCAN", "program": "our DFT code", "known_error": "In our tests on 74 crystals, 83 quadrupole couplings of various elements lay typically 10% from the measured ones, and within 25% four times in five, though small ones can be far off."}, "notes": ["The gradients are for atoms at rest. Vzz is the tensor's principal value of largest size. A coupling is the size of eQVzz/h, for the isotope's tabulated quadrupole moment Q (Stone, IAEA, INDC(NDS)-0833, 2021). A site's number counts its element's sites in the structure's order.", "Spin–orbit coupling is left out, which can move the gradients at and beside Sb. In our tests it moved some heavy elements' by next to nothing, and Bi's in Bi₂Se₃ by over half.", "Any hyperfine field from the 4f moments of Pr is left out.", "The remaining notes are on the crystal's structure and ground state.", "Pr is calculated as trivalent, with its 4f electrons held in the core, so their moment and levels are left out. Its PAW file is pslibrary's, regenerated with an added f projector that was set by agreement with VASP.", "Pr's filled 4f level can really lie above the anions' bands, and narrow the gap greatly.", "The gap in r²SCAN is usually too narrow, unless a real 4f level lies inside it.", "The ground state's values with spin–orbit coupling are our DFT code's without it, plus the changes that VASP finds in r²SCAN, since our DFT code can't add it with our PAW files that hold 4f electrons in the core."], "caution": "Some of these results are doubtful; see the notes after them.", "values": {"sites": {"Sr": {"Vzz_1e21_V_per_m2": -5.21, "asymmetry": 0.11, "isotope": "87Sr", "quadrupole_coupling_size_MHz": 38.4, "highest_NQR_line_MHz": 6.4}, "Pr": {"Vzz_1e21_V_per_m2": null}, "Sb": {"Vzz_1e21_V_per_m2": 1.29, "asymmetry": 0.98, "isotope": "121Sb", "quadrupole_coupling_size_MHz": 17.0, "highest_NQR_line_MHz": 4.5}, "O1": {"Vzz_1e21_V_per_m2": 7.16, "asymmetry": 0.14, "isotope": "17O", "quadrupole_coupling_size_MHz": 4.43, "highest_NQR_line_MHz": 1.32}, "O2": {"Vzz_1e21_V_per_m2": 6.84, "asymmetry": 0.31, "isotope": "17O", "quadrupole_coupling_size_MHz": 4.23, "highest_NQR_line_MHz": 1.25}, "O3": {"Vzz_1e21_V_per_m2": 6.92, "asymmetry": 0.33, "isotope": "17O", "quadrupole_coupling_size_MHz": 4.28, "highest_NQR_line_MHz": 1.26}}}, "structure": {"cell": {"a": 5.898, "b": 6.03, "c": 10.241, "beta": 124.74}, "sites": [["Sr", "4e", 0.2617, 0.0432, 0.7498], ["Pr", "2a", 0, 0, 0], ["Sb", "2d", 0.5, 0, 0.5], ["O", "4e", 0.1801, 0.0342, 0.2731], ["O", "4e", 0.2746, 0.6869, 0.0462], ["O", "4e", 0.3721, 0.2283, 0.0536]], "relaxed_in": "r²SCAN", "starting_structure": "a calculated one from the Open Quantum Materials Database"}, "ground_state": {"method": "r²SCAN", "program": "our DFT code", "energy_above_hull_meV_per_atom": 0, "magnetic_order_without_4f_moments": "none"}, "notes_on_the_results": {"notes": ["In 10²¹ V/m², Vzz comes out as +3.66 (asymmetry 0.49) at Pr. That isn't given as a value, since the 4f electrons are frozen as a round shell, which leaves out their own gradient.", "By Löwdin's projections, Sb's p orbital along the axis of Vzz holds 0.59 electrons, and the two across it 0.60 each on average. These counts move charge from anions to cations, so they compare only between sites with like neighbours, and to about 0.03 electron. In our tests an imbalance of under 0.2 electron followed the gradient poorly.", "Where the asymmetry is near 1, Vzz's sign and axis say little.", "The remaining notes are on the crystal's structure and ground state.", "Learned potentials relaxed some other structures of this formula and put them higher, and DFT didn't calculate them, so one may still be lower."]}, "run_times": {"this_property": ["Our DFT code, r²SCAN single point with electric field gradients (20 atoms, 140 k-points): 11 s on 16 vCPUs (AMD EPYC).", "Our DFT code, r²SCAN single point (20 atoms, 140 k-points): 15 s on 16 vCPUs (AMD EPYC).", "Together these used 6.9 vCPU-minutes."]}}